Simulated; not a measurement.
{"formula": "BiBr", "space_group": "C2/m", "property": "band gap under pressure", "method": {"name": "r²SCAN+rVV10, from cells of slightly less and more volume with the shape and atoms relaxed, at 0 K", "program": "dft", "known_error": "In our tests of r²SCAN on nine mostly stiff crystals without moments, the gap's dE/d ln V was on average 1.0 eV from the measured one and its dE/dP 7 meV per GPa, though a soft crystal's error per GPa can be many times that."}, "notes": ["Its molecules, chains or layers are only weakly bound to one another, so the modulus, and any slope per GPa, is rough.", "The remaining notes are on the crystal's structure and ground state.", "Without spin–orbit coupling, the gap in r²SCAN+rVV10 of a compound of Pb, Bi or Po can be far wider than the real one, as it is in PbTe and Bi₂Te₃.", "With spin–orbit coupling a gap in r²SCAN+rVV10 is usually too narrow, so it needn't be nearer the real one than the gap without."], "caution": "Some of these results are doubtful; see the notes after them.", "values": {"gap_slope_with_pressure_meV_per_GPa": -155, "gap_slope_with_log_volume_eV": 2.68, "least_direct_gap_slope_with_log_volume_eV": 2.68, "hydrostatic_bulk_modulus_GPa": 17.3}, "structure": {"cell": {"a": 13.512, "b": 4.234, "c": 20.27, "beta": 107.04}, "sites": [["Bi", "4i", 0.0757, 0, 0.3469], ["Bi", "4i", 0.17, 0, 0.9972], ["Bi", "4i", 0.1725, 0, 0.5031], ["Bi", "4i", 0.2074, 0, 0.1528], ["Br", "4i", 0.1364, 0, 0.8145], ["Br", "4i", 0.2972, 0, 0.6858], ["Br", "4i", 0.4443, 0, 0.3736], ["Br", "4i", 0.4486, 0, 0.8817]], "relaxed_in": "r²SCAN+rVV10", "starting_structure": "a measured one from the Crystallography Open Database"}, "ground_state": {"method": "r²SCAN+rVV10", "program": "dft", "energy_above_hull_meV_per_atom": 13, "band_gap_eV": 0.74, "band_gap_with_spin_orbit_eV": 0.0, "magnetic_order": "none"}, "notes_on_the_results": {"notes": ["With 2% less and more volume (steps of 0.02 in ln V), and the shape and atoms relaxed, the pressure changes by +0.38 and −0.32 GPa, which is a bulk modulus of 17.3 GPa. Each 1% of volume changes a by 0.55%, b by 0.08% and c by 0.42%, and the angles too.", "The r²SCAN+rVV10 gap changes by −55 meV when squeezed and by +52 meV when stretched, so dE/d ln V is 2.68 eV and dE/dP is −154.9 meV per GPa.", "The gap stays direct, so the least direct gap has nearly the same slope.", "Spin–orbit coupling closes the gap in r²SCAN+rVV10, so these values, which leave it out, may be far off."]}, "run_times": {"this_property": ["r²SCAN+rVV10 relaxation in a fixed cell, 7 runs (16 atoms, 90 k-points): from 15 s (1 step) to 46 s (6 steps) on 16 vCPUs (AMD EPYC), summing to 3.5 min.", "r²SCAN+rVV10 single point with band energies, 3 runs (16 atoms, bands at 33 k-points): from 9 s (24 k-points) to 12 s (54 k-points) on 16 vCPUs (AMD EPYC), summing to 31 s.", "Together these used 64 vCPU-minutes."]}}